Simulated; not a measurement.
{"material": "amorphous SiO₂/largely crystalline HfO₂ with an oxide layer of B, at 3.6×10¹⁴ cations/cm²", "family": "thinner and thicker dipole layers between amorphous silica and largely crystalline hafnia", "design": {"dopant": "B", "codopant": null, "share": 50, "cations": 4}, "added_cations_1e14_per_cm2": {"B": 3.63}, "method": "Learned potentials made this structure. NEP89 quenched the two films, and PET-MAD relaxed them, and then, with every mass set to 25 u, melted the middle of the stack at 5000 K, held it at 3200 K for 4.5 ps, cooled it to 1400 K in 9 ps and then to 100 K, and relaxed it. r²SCAN at 500 eV (PAW, Γ point, dipole correction) then relaxed it for up to 12 steps, towards 0.12 eV/Å. Atoms tagged 0 stayed where the potentials put them, and those tagged 2 moved as one body. The undoped stacks' and crystalline oxides' values were calculated beforehand in the DFT code, with the same PAW files. A threshold shift is the vacuum step of a blank, which is the same stack with a layer of HfO₂, less this stack's. The blank's layer has as many cations as this one. What HSE06 adds to the blank is taken from a blank with eight. No cell was tested for whether bonds still join the silica to the hafnia.", "check_against_measurements": "At this dose the method failed its check. With La, Al and Y, mean shifts from the blank were 0.165 V off, where predicting no shift gives 0.166, though the three came out in the measured order. From the stack with no layer, which wasn't the check's zero, they were 0.05 V off. The measured values were interpolated or scaled from other doses, and the other elements and quantities are unchecked at this one. No measured shift was compared for B.", "limits": "There is no silicon channel, gate metal or fixed charge, and the layer was put at the interface by hand. The potentials have no explicit long-range electrostatics. PET-MAD's energies favour large dipoles more than r²SCAN's do, so it probably exaggerates differences between layers. The slab's free faces can set its gap. The melt's height is fixed by an assumed volume for each oxide, which the added thickness mostly repeats.", "note": "This is one small glass. Its step scatters from glass to glass by 0.6 to 1.2 V, depending on the layer, so only the mean of many is a prediction. A state's shares are as the DFT code divides it among the atoms, and another division would give other shares.", "zero_of_the_shifts": "The blank only adds HfO₂ to HfO₂, which should shift nothing, yet its vacuum step lies 0.21 ± 0.05 V from that of the stack with no layer, for an unknown cause. So the zero of these shifts is unsure by about that much, and those from the blank were mostly more negative than the measured ones. This layer's mean shift is negative from the blank and positive from the stack with no layer, so the calculation doesn't show which way it moves a threshold.", "threshold_shift_of_all_cells_V": {"mean": -0.098, "standard_error": 0.08, "cells": 127, "mean_from_the_stack_with_no_layer": 0.111}, "r2SCAN": {"vacuum_step_hafnia_less_silica_eV": -1.374, "slab_gap_eV": 4.298, "highest_filled_state_shares": {"Si": 0.05, "O": 0.95, "Hf": 0.0, "B": 0.0}, "lowest_empty_state_shares": {"Si": 0.0, "O": 0.39, "Hf": 0.6, "B": 0.0}, "threshold_shift_V": 0.686, "largest_force_left_eV_per_angstrom": 0.215, "dopants": {"B": {"effective_coordination_number": 2.86, "oxygen_bond_angstrom": 1.361, "share_of_its_oxygens_on_Si": 0.36, "share_of_its_oxygens_on_Hf": 0.64}}, "Si_O_Si_bridges": 43, "oxygens_on_one_Si": 11, "O_O_bonds": 0}, "structure_from_the_learned_potentials": {"cell_angstrom": [10.5, 10.5, 27.0], "elements": "Si O O O O O O O O O Si O Si O O Si Si Si O O O O Si O O O O O Si O O Si O O O Si Si O O O O O O O O Si O Si O O Si Si Si O Si Si Si Si O O Si O O Si O O O Si O O Si O O O Hf Hf Hf O O Hf Hf O O O O Hf O O O Hf O O Hf O O O Hf O O Hf Hf Hf O Hf O O O O Hf O Hf O O O Hf Hf O O O O Hf O Hf O Hf O O O O Hf O O O O O O O Hf O O O O Hf Hf B O O B O B O O O B", "tags": "1011111110001011000010010010010011111100010010001011111110001100110001112112111111112222111212121212212112212222211121222121221212221121112112221111111111", "positions_angstrom": [[7.257, 3.46, 14.443], [1.604, 3.578, 8.434], [9.07, 1.638, 9.35], [0.272, 2.963, 10.741], [7.805, 4.253, 15.813], [7.982, 9.637, 9.49], [0.259, 9.881, 12.8], [5.902, 4.834, 10.387], [8.016, 10.024, 14.033], [5.848, 6.997, 8.797], [1.526, 3.075, 6.901], [8.261, 9.441, 5.17], [9.25, 2.375, 10.755], [1.726, 1.472, 6.836], [10.188, 7.564, 11.269], [0.777, 6.679, 10.537], [8.939, 3.014, 5.816], [4.393, 4.19, 6.843], [9.164, 0.213, 7.293], [5.529, 4.785, 5.785], [4.589, 0.856, 10.357], [5.599, 0.946, 5.998], [9.341, 0.075, 5.675], [10.32, 9.429, 9.748], [7.541, 5.536, 7.354], [2.897, 3.779, 6.237], [5.559, 2.723, 11.769], [0.413, 10.182, 5.413], [8.28, 0.438, 8.613], [1.661, 6.269, 11.896], [4.138, 5.215, 8.076], [7.196, 8.347, 5.802], [0.423, 5.332, 9.782], [8.249, 8.81, 11.741], [2.43, 10.16, 9.828], [3.574, 0.089, 14.321], [1.292, 9.184, 9.216], [7.021, 4.355, 13.073], [1.435, 9.415, 7.653], [3.192, 10.084, 5.765], [8.231, 4.339, 5.113], [9.164, 1.432, 12.021], [5.116, 2.912, 7.539], [6.744, 0.899, 8.328], [8.44, 7.113, 9.517], [7.1, 5.345, 5.795], [7.702, 2.66, 6.84], [7.386, 6.855, 8.298], [1.686, 7.62, 9.561], [7.171, 6.848, 5.114], [1.247, 3.944, 9.945], [4.987, 5.769, 9.408], [5.133, 1.178, 11.839], [8.071, 3.507, 10.848], [4.033, 10.101, 9.542], [8.966, 8.545, 10.302], [7.227, 9.528, 12.7], [1.708, 10.411, 6.397], [7.702, 8.119, 7.332], [9.097, 1.572, 5.024], [6.654, 3.874, 11.52], [2.629, 4.162, 10.838], [4.488, 10.1, 7.994], [6.295, 1.896, 7.137], [3.197, 8.255, 12.057], [3.384, 1.051, 15.634], [5.653, 8.899, 5.82], [4.717, 10.113, 6.385], [10.487, 3.394, 6.327], [3.988, 0.895, 12.977], [3.03, 5.364, 11.872], [3.986, 6.403, 10.709], [4.531, 5.993, 21.976], [1.296, 6.051, 18.352], [4.082, 5.631, 15.405], [5.97, 9.496, 20.449], [9.607, 0.624, 13.732], [1.151, 7.992, 16.236], [6.708, 7.8, 16.299], [7.486, 0.481, 17.911], [2.184, 7.919, 17.864], [3.269, 2.51, 17.761], [0.767, 2.411, 18.128], [6.251, 6.09, 18.389], [2.089, 5.995, 21.924], [0.719, 2.496, 20.444], [9.782, 9.495, 21.975], [4.855, 0.746, 20.158], [5.238, 4.403, 16.495], [4.911, 2.241, 16.499], [8.712, 5.652, 17.966], [10.104, 7.746, 20.161], [5.115, 8.891, 16.687], [4.856, 7.744, 20.162], [3.652, 5.124, 13.298], [10.105, 4.246, 20.16], [1.358, 8.352, 13.02], [2.089, 2.496, 21.917], [0.142, 1.247, 15.446], [8.635, 4.244, 21.552], [5.972, 2.495, 20.454], [6.96, 4.388, 17.751], [9.782, 5.995, 21.975], [7.81, 7.68, 17.871], [9.628, 6.827, 16.273], [4.855, 4.244, 20.161], [2.131, 0.743, 19.962], [8.474, 2.186, 17.536], [0.72, 5.996, 20.449], [2.089, 9.499, 21.922], [3.383, 4.243, 21.55], [7.34, 2.498, 21.931], [7.383, 4.241, 19.968], [5.933, 0.477, 16.632], [1.842, 4.145, 17.791], [9.638, 2.772, 16.152], [7.383, 0.751, 19.968], [3.446, 9.667, 17.682], [7.382, 7.745, 19.968], [4.53, 9.494, 21.973], [3.383, 0.744, 21.547], [5.94, 2.605, 14.78], [5.969, 5.994, 20.451], [6.055, 2.576, 18.26], [3.384, 7.744, 21.551], [7.34, 9.499, 21.922], [6.199, 9.248, 18.396], [2.133, 4.247, 19.963], [4.54, 8.673, 10.146], [8.634, 7.745, 21.551], [9.783, 2.494, 21.972], [10.104, 0.745, 20.157], [1.015, 9.625, 18.36], [0.349, 7.139, 14.223], [4.53, 2.493, 21.976], [4.912, 9.598, 14.655], [2.392, 9.539, 14.254], [2.121, 0.738, 17.764], [7.34, 5.996, 21.924], [8.685, 9.471, 17.708], [3.851, 7.168, 16.906], [2.132, 7.745, 19.967], [0.72, 9.495, 20.448], [8.635, 0.745, 21.552], [5.211, 8.367, 13.957], [8.617, 2.51, 14.374], [10.456, 4.561, 16.694], [3.888, 7.883, 11.006], [6.446, 0.308, 12.098], [9.658, 5.658, 16.981], [2.521, 4.686, 16.041], [6.099, 8.378, 12.964], [4.683, 7.283, 14.475], [0.232, 7.329, 15.534]]}, "structure_after_r2SCAN": {"cell_angstrom": [10.5, 10.5, 27.0], "elements": "Si O O O O O O O O O Si O Si O O Si Si Si O O O O Si O O O O O Si O O Si O O O Si Si O O O O O O O O Si O Si O O Si Si Si O Si Si Si Si O O Si O O Si O O O Si O O Si O O O Hf Hf Hf O O Hf Hf O O O O Hf O O O Hf O O Hf O O O Hf O O Hf Hf Hf O Hf O O O O Hf O Hf O O O Hf Hf O O O O Hf O Hf O Hf O O O O Hf O O O O O O O Hf O O O O Hf Hf B O O B O B O O O B", "tags": "1011111110001011000010010010010011111100010010001011111110001100110001112112111111112222111212121212212112212222211121222121221212221121112112221111111111", "positions_angstrom": [[6.999, 3.471, 14.366], [1.604, 3.578, 8.434], [9.063, 1.614, 9.391], [0.279, 2.94, 10.747], [7.478, 4.314, 15.712], [7.959, 9.644, 9.499], [-0.093, 9.899, 12.719], [5.863, 4.872, 10.37], [7.832, 9.988, 13.944], [5.848, 6.997, 8.797], [1.526, 3.075, 6.901], [8.261, 9.441, 5.17], [9.229, 2.428, 10.752], [1.726, 1.472, 6.836], [10.132, 7.596, 11.239], [0.696, 6.673, 10.501], [8.939, 3.014, 5.816], [4.393, 4.19, 6.843], [9.164, 0.213, 7.293], [5.529, 4.785, 5.785], [4.55, 0.945, 10.181], [5.599, 0.946, 5.998], [9.341, 0.075, 5.675], [10.275, 9.45, 9.758], [7.541, 5.536, 7.354], [2.897, 3.779, 6.237], [5.699, 2.675, 11.628], [0.413, 10.182, 5.413], [8.28, 0.438, 8.613], [1.566, 6.275, 11.862], [4.138, 5.215, 8.076], [7.196, 8.347, 5.802], [0.354, 5.306, 9.777], [8.011, 8.633, 11.699], [2.388, 10.143, 9.824], [3.29, 0.345, 13.99], [1.238, 9.184, 9.206], [6.992, 4.363, 12.986], [1.435, 9.415, 7.653], [3.192, 10.084, 5.765], [8.231, 4.339, 5.113], [9.015, 1.602, 12.094], [5.116, 2.912, 7.539], [6.744, 0.899, 8.328], [8.45, 7.1, 9.495], [7.1, 5.345, 5.795], [7.702, 2.66, 6.84], [7.386, 6.855, 8.298], [1.595, 7.602, 9.51], [7.171, 6.848, 5.114], [1.224, 3.942, 9.939], [4.956, 5.796, 9.398], [5.07, 1.212, 11.674], [8.119, 3.633, 10.73], [3.986, 10.119, 9.509], [8.901, 8.537, 10.31], [7.017, 9.404, 12.656], [1.708, 10.411, 6.397], [7.702, 8.119, 7.332], [9.097, 1.572, 5.024], [6.691, 3.911, 11.428], [2.602, 4.204, 10.827], [4.488, 10.1, 7.994], [6.295, 1.896, 7.137], [3.01, 8.306, 11.957], [2.99, 1.375, 15.205], [5.653, 8.899, 5.82], [4.717, 10.113, 6.385], [10.487, 3.394, 6.327], [3.772, 1.116, 12.657], [2.968, 5.44, 11.826], [3.924, 6.451, 10.675], [3.972, 6.177, 21.748], [0.74, 6.266, 18.12], [3.723, 5.898, 15.343], [5.411, 9.68, 20.221], [9.379, 0.656, 13.751], [0.724, 8.146, 15.926], [6.143, 7.93, 16.061], [6.895, 0.654, 17.708], [1.645, 8.142, 17.638], [2.652, 2.664, 17.395], [0.192, 2.668, 17.902], [5.76, 6.242, 18.166], [1.531, 6.179, 21.696], [0.161, 2.679, 20.216], [9.223, 9.679, 21.747], [4.296, 0.93, 19.93], [4.837, 4.56, 16.296], [4.408, 2.44, 16.257], [8.238, 5.875, 17.734], [9.545, 7.929, 19.933], [4.542, 9.087, 16.416], [4.298, 7.928, 19.934], [3.597, 5.284, 13.264], [9.547, 4.43, 19.932], [1.114, 8.429, 12.891], [1.531, 2.679, 21.689], [-0.054, 1.279, 15.624], [8.077, 4.427, 21.324], [5.414, 2.679, 20.226], [6.511, 4.531, 17.577], [9.223, 6.178, 21.747], [7.235, 7.854, 17.639], [9.181, 6.995, 15.993], [4.297, 4.428, 19.933], [1.572, 0.926, 19.734], [7.966, 2.356, 17.506], [0.162, 6.18, 20.221], [1.531, 9.682, 21.694], [2.824, 4.426, 21.322], [6.782, 2.681, 21.703], [6.825, 4.424, 19.74], [5.367, 0.658, 16.434], [1.36, 4.386, 17.57], [9.266, 2.878, 16.24], [6.824, 0.934, 19.74], [2.8, 9.913, 17.167], [6.824, 7.928, 19.74], [3.972, 9.678, 21.745], [2.825, 0.927, 21.319], [5.617, 2.718, 14.63], [5.411, 6.177, 20.223], [5.516, 2.739, 18.05], [2.826, 7.927, 21.323], [6.781, 9.682, 21.694], [5.61, 9.411, 18.157], [1.574, 4.43, 19.735], [4.52, 8.718, 10.164], [8.076, 7.928, 21.323], [9.225, 2.677, 21.744], [9.545, 0.928, 19.929], [0.472, 9.817, 18.104], [-0.027, 7.193, 13.959], [3.972, 2.676, 21.748], [4.643, 9.895, 14.362], [2.109, 9.792, 13.967], [1.408, 0.928, 17.223], [6.782, 6.18, 21.696], [8.096, 9.66, 17.45], [3.39, 7.352, 16.894], [1.574, 7.928, 19.739], [0.162, 9.679, 20.22], [8.077, 0.928, 21.324], [4.82, 8.573, 13.842], [8.293, 2.413, 14.468], [9.994, 4.754, 16.492], [3.786, 7.935, 10.97], [6.219, 0.157, 12.021], [9.185, 5.864, 16.748], [2.113, 5.003, 15.863], [5.854, 8.297, 13.038], [4.016, 7.716, 14.48], [-0.201, 7.436, 15.258]]}, "run_times": ["melt and quench of 2 cells with the learned potential PET-MAD, 64 runs (154 atoms): 2,157 to 5,452 s each on 4 vCPUs (AMD EPYC, Intel Xeon).", "r²SCAN relaxation, 128 runs (154 atoms): 102 to 802 s each on 16 vCPUs (AMD EPYC, Intel Xeon).", "HSE06 single point, 4 runs (154 atoms): 323 to 417 s each on 16 vCPUs (AMD EPYC)."]}